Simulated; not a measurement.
{"formula": "Pt5SnSi", "space_group": "P4/mmm", "property": "surface energy and work function", "of": {"face": "(1 0 0)", "terminations": ["Pt3Si, with Pt2Sn at 1.99 Å beneath it as cut", "Pt2Sn, with Pt3Si at 1.99 Å beneath it as cut"]}, "method": {"name": "r²SCAN on a slab", "program": "dft", "known_error": "In our r²SCAN tests, work functions were 0.2 eV too low on average and up to 0.7 (37 faces of 16 crystals), and five elements' mean surface energies within 21% of measurement; compounds' are untested."}, "notes": ["The surface stress is rough: in our test on one face of a metal, it went from 0.8 to 1.9 N/m with the mesh and the thickness.", "The cut breaks 21.4 Pt–Pt (2.81 to 2.88 Å), 14.3 Pt–Sn (2.81 to 2.88 Å) and 7.1 Pt–Si (2.46 Å) bonds per nm², for the two new faces together.", "The slab's two sides differ, so its energy and stress are their means, and any pair of numbers is in the order of the terminations.", "The slab is bare and stoichiometric. A learned potential (PET-OMat) chose its cut and starting positions, from which r²SCAN relaxed it, with its middle held. A reconstruction may have been missed, and no other thickness was tried.", "The values leave out spin–orbit coupling."], "structure": {"cell": {"a": 3.978, "c": 7.042}, "sites": [["Pt", "1a", 0, 0, 0], ["Pt", "4i", 0, 0.5, 0.2956], ["Sn", "1c", 0.5, 0.5, 0], ["Si", "1b", 0, 0, 0.5]], "relaxed_in": "r²SCAN", "starting_structure": "a calculated one from the Materials Project", "slab": {"atoms": 28, "thickness_A": 15.9, "surface_cell": {"a": 3.98, "b": 7.04, "gamma": 90.0}}}, "values": {"mean_surface_energy_J_per_m2": 1.85, "work_function_eV": [5.35, 4.61], "mean_tensile_surface_stress_averaged_over_directions_N_per_m": 2.2, "outer_atoms_move_out_from_slab_middle_A": [{"Pt": -0.06, "Si": -0.03}, {"Pt": -0.1, "Sn": 0.11}]}, "ground_state": {"method": "r²SCAN", "program": "dft", "energy_above_hull_meV_per_atom": 0, "magnetic_order": "none"}, "notes_on_the_results": {"notes": ["Another cut of this face gives 1.85 J/m²."]}, "run_times": {"this_property": ["The learned potential PET-OMat, first guess at the structure, which DFT may not use (7 atoms): 8 s on 4 vCPUs (Intel Xeon).", "The learned potential PET-OMat, screening and relaxations of candidate slabs, 3 runs (at most 112 atoms): from 35 s (1 face) to 3.0 min (13 faces) on 16 vCPUs, summing to 4.2 min.", "r²SCAN relaxation in a fixed cell, 2 runs (cell with vacuum, 4 steps): 20 s (14 atoms, 100 k-points) and 75 s (35 atoms, 28 k-points) on 4 vCPUs.", "r²SCAN single point, 4 runs: from 16 s (7 atoms, 1,960 k-points) to 1.9 min (35 atoms, 60 k-points, cell with vacuum) on 4 vCPUs, summing to 3.7 min.", "r²SCAN relaxation in a fixed cell, 3 runs (cell with vacuum): from 62 s (28 atoms, 50 k-points, 6 steps) to 2.1 min (56 atoms, 30 k-points, 6 steps) on 16 vCPUs (Intel Xeon), summing to 4.2 min.", "r²SCAN single point, 5 runs: from 26 s (14 atoms, 952 k-points) to 2.4 min (56 atoms, 56 k-points, cell with vacuum) on 16 vCPUs (Intel Xeon), summing to 6.4 min.", "r²SCAN single point (7 atoms, 1,904 k-points): 51 s on 4 vCPUs (Intel Xeon).", "Together these used 4.4 vCPU-hours.", "These runs were for 5 cuts of its faces together."]}}